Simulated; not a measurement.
{"material": "amorphous Sm₀.₉Ti₀.₁O₁.₃₃N₀.₁₅ on 4H-SiC", "family": "amorphous insulators on GaN and silicon carbide", "design": {"channel": "4H-SiC", "host": "Sm", "guest": "Ti", "share": 0.1, "nitrogen": 0.1}, "what": "one cell of amorphous Sm₀.₉Ti₀.₁O₁.₃₃N₀.₁₅", "formula": "Sm36Ti4N6O53", "method": "Quenched from the melt with the learned potential PET-MAD, which also gave the vibrations, and relaxed with its cell in r²SCAN (our DFT code). The gap with vibrations is from one snapshot, so its difference from the gap at rest is noisy. A gap is at Γ. It passes over one filled level for every 20 anions, and up to as many empty ones that are spread over fewer than ten atoms. The optical permittivity is from r²SCAN in VASP.", "check_against_measurements": {"summary": "Barriers for holes were compared with 18 photoemission values from three groups, mostly of simple oxides on GaN. A change of insulator within one group's values was 0.63 eV off, against 1.03 eV for predicting no change, but among the metal oxides alone it was hardly better than predicting no change. Barriers for electrons failed the same check (1.6 eV off, no better than no change), and oxynitrides, the interface's own dipole and the other properties are unchecked.", "properties": {"barrier for holes": {"bar": "missed, with an error in a change of 0.63 eV, where 0.5 was allowed and predicting no change gives 1.03", "least_change_taken_as_resolved": "0.65 eV"}}, "failed": {"barrier for electrons": "an error in a change of 1.63 eV, against a bar of 0.50 and 1.60 for predicting no change"}}, "known_limit": "Against 12 measured cases on GaN and SiC, ten of this method's conduction edges were within about 0.8 eV, as often high as low. MgO's was about 3 eV too low, and that of an oxide of Al and Ti 1.5 eV too high. So a change in the barrier for electrons between insulators was no better than predicting none. Where our DFT code holds a lanthanide's 4f shell in the core, it uses pslibrary's PAW files with an added f projector. That projector was set by agreement with VASP, so a repeat in VASP isn't wholly independent.", "caveats": ["The learned potential treated Sm as Y. DFT has Sm with its 4f shell in the core, so the edges leave out any 4f levels.", "By our own rule, a cell is partly crystallised if its cations' strongest Bragg peak is over half a perfect crystal's. Glassy ones have 0.15 to 0.4 of it, and some lie between.", "The hybrid's gaps of these glasses can miss those of real films by about 2 eV either way. Silica's is 9.9 eV against a measured 8.9 (Afanas'ev and Stesmans, 2000), and MgO's barriers on GaN are 2.3 eV for holes and 0.1 for electrons, against a measured 1.2 and 2.8 (Supardan and colleagues, 2019)."], "quench_ps": 13.8, "partly_crystallised": false, "density_g_cm3": 6.691, "optical_permittivity_zz": 4.296, "gap_ev": {"r2scan": 2.684, "hse06": 3.497, "dielectric_dependent_pbe0": 4.089, "dielectric_dependent_pbe0_with_vibrations": 3.847}, "cations": {"Sm": {"anions_around": 5.889, "median_bond_angstrom": 2.355}, "Ti": {"anions_around": 5.0, "median_bond_angstrom": 1.907}}, "largest_force_left_ev_angstrom": 0.029, "structure_from_learned_potential": {"lattice_angstrom": [[11.488, 0.0, 0.0], [0.0, 11.488, 0.0], [0.0, 0.0, 11.488]], "sites_fractional": [["Sm", 0.8181, 0.1134, 0.3512], ["Sm", 0.6259, 0.8347, 0.2429], ["Sm", 0.0929, 0.0716, 0.1317], ["Sm", 0.4935, 0.2493, 0.3599], ["Sm", 0.3403, 0.9211, 0.2011], ["O", 0.3145, 0.8544, 0.8814], ["O", 0.3201, 0.2998, 0.2903], ["Sm", 0.6277, 0.7183, 0.6796], ["O", 0.8463, 0.4459, 0.8339], ["O", 0.9984, 0.5529, 0.5844], ["O", 0.643, 0.148, 0.4558], ["O", 0.7417, 0.0213, 0.9076], ["O", 0.644, 0.5112, 0.7226], ["Sm", 0.7541, 0.5872, 0.1374], ["O", 0.2446, 0.1105, 0.0049], ["O", 0.6317, 0.4562, 0.0581], ["O", 0.9795, 0.0124, 0.2815], ["O", 0.2924, 0.5595, 0.5208], ["Sm", 0.2938, 0.5269, 0.9069], ["O", 0.5033, 0.898, 0.0963], ["Sm", 0.9653, 0.3641, 0.2047], ["O", 0.2942, 0.3591, 0.9936], ["Sm", 0.1652, 0.6664, 0.1931], ["O", 0.2508, 0.7961, 0.3161], ["Sm", 0.1626, 0.4727, 0.6503], ["N", 0.5359, 0.2038, 0.1649], ["Sm", 0.8898, 0.8746, 0.1853], ["Sm", 0.8078, 0.8422, 0.9017], ["O", 0.7865, 0.8112, 0.3471], ["O", 0.37, 0.1383, 0.4568], ["O", 0.6644, 0.2294, 0.7294], ["O", 0.7614, 0.3716, 0.5176], ["O", 0.6226, 0.9048, 0.5992], ["Ti", 0.6526, 0.2673, 0.5707], ["N", 0.0182, 0.2362, 0.0588], ["Sm", 0.4589, 0.5079, 0.6429], ["Sm", 0.3497, 0.2336, 0.6282], ["Ti", 0.205, 0.1773, 0.3921], ["O", 0.8215, 0.8069, 0.7093], ["O", 0.7158, 0.2437, 0.0074], ["Sm", 0.6155, 0.034, 0.7622], ["O", 0.1077, 0.8934, 0.7405], ["O", 0.9953, 0.8037, 0.5095], ["O", 0.0126, 0.7566, 0.2687], ["Sm", 0.124, 0.8167, 0.9424], ["Sm", 0.2959, 0.7675, 0.7061], ["Sm", 0.0031, 0.7361, 0.6878], ["O", 0.5009, 0.0817, 0.909], ["Sm", 0.9987, 0.542, 0.9295], ["O", 0.9095, 0.5006, 0.0856], ["O", 0.4398, 0.0636, 0.6831], ["Sm", 0.2302, 0.4425, 0.3734], ["O", 0.776, 0.6388, 0.5392], ["O", 0.7888, 0.2751, 0.2421], ["O", 0.1764, 0.8783, 0.1127], ["O", 0.9589, 0.7231, 0.8818], ["O", 0.7344, 0.0049, 0.2098], ["Sm", 0.3927, 0.7022, 0.4103], ["Sm", 0.9376, 0.6373, 0.4034], ["Sm", 0.3443, 0.2346, 0.113], ["N", 0.5156, 0.3415, 0.5377], ["N", 0.1594, 0.6338, 0.0055], ["O", 0.2156, 0.1518, 0.7446], ["O", 0.1135, 0.4289, 0.8299], ["O", 0.3397, 0.5652, 0.2643], ["Sm", 0.3316, 0.0396, 0.8489], ["Sm", 0.8274, 0.4888, 0.6485], ["Sm", 0.881, 0.1469, 0.9505], ["Ti", 0.4826, 0.5397, 0.1801], ["O", 0.6224, 0.8268, 0.8429], ["O", 0.0763, 0.5199, 0.2998], ["O", 0.8133, 0.5339, 0.3061], ["O", 0.4337, 0.5996, 0.037], ["N", 0.5757, 0.6437, 0.2495], ["O", 0.1425, 0.0638, 0.4866], ["O", 0.8826, 0.0446, 0.5266], ["O", 0.5654, 0.4114, 0.2715], ["O", 0.3465, 0.8366, 0.5428], ["Sm", 0.1017, 0.8992, 0.3868], ["Sm", 0.1402, 0.2575, 0.8971], ["Sm", 0.6568, 0.5251, 0.4131], ["Sm", 0.4759, 0.7619, 0.9407], ["O", 0.1648, 0.6422, 0.7446], ["O", 0.0865, 0.2533, 0.3184], ["O", 0.2453, 0.076, 0.2586], ["O", 0.4756, 0.8825, 0.3424], ["N", 0.4389, 0.659, 0.7739], ["O", 0.7577, 0.7705, 0.0809], ["Sm", 0.4651, 0.9765, 0.5112], ["Sm", 0.8049, 0.8734, 0.5274], ["O", 0.5364, 0.6357, 0.518], ["Sm", 0.0498, 0.062, 0.6611], ["Ti", 0.6563, 0.3114, 0.1489], ["Sm", 0.6789, 0.3858, 0.871], ["Sm", 0.6146, 0.0595, 0.0547], ["O", 0.208, 0.3102, 0.5169], ["O", 0.3305, 0.4016, 0.7308], ["O", 0.9577, 0.9597, 0.0159], ["O", 0.9841, 0.1671, 0.8008]]}, "structure_after_r2scan": {"lattice_angstrom": [[11.881, 0.184, -0.023], [0.184, 11.699, -0.238], [-0.023, -0.238, 11.679]], "sites_fractional": [["Sm", 0.8181, 0.1237, 0.3574], ["Sm", 0.6274, 0.8342, 0.2468], ["Sm", 0.0981, 0.0951, 0.1586], ["Sm", 0.4964, 0.239, 0.3549], ["Sm", 0.3328, 0.9098, 0.1867], ["O", 0.3141, 0.8512, 0.9014], ["O", 0.3266, 0.2707, 0.2692], ["Sm", 0.6306, 0.7211, 0.6693], ["O", 0.8351, 0.4539, 0.8448], ["O", 0.9959, 0.5599, 0.5885], ["O", 0.645, 0.145, 0.4605], ["O", 0.7365, 0.0302, 0.8985], ["O", 0.6458, 0.511, 0.7155], ["Sm", 0.7579, 0.588, 0.1365], ["O", 0.2442, 0.1166, 0.0222], ["O", 0.6313, 0.4573, 0.0636], ["O", 0.977, 0.0143, 0.2924], ["O", 0.2993, 0.5502, 0.5082], ["Sm", 0.2909, 0.5333, 0.9004], ["O", 0.509, 0.9, 0.0963], ["Sm", 0.9627, 0.3724, 0.2163], ["O", 0.2903, 0.3659, 0.9845], ["Sm", 0.1577, 0.6451, 0.1923], ["O", 0.2538, 0.7798, 0.2924], ["Sm", 0.1645, 0.4749, 0.6387], ["N", 0.5579, 0.2007, 0.1663], ["Sm", 0.8977, 0.8747, 0.1864], ["Sm", 0.804, 0.8467, 0.9009], ["O", 0.793, 0.7973, 0.3469], ["O", 0.3722, 0.139, 0.4638], ["O", 0.6418, 0.2328, 0.7251], ["O", 0.7686, 0.3558, 0.52], ["O", 0.6159, 0.9078, 0.5929], ["Ti", 0.6522, 0.268, 0.5688], ["N", 0.0144, 0.2466, 0.065], ["Sm", 0.4591, 0.512, 0.636], ["Sm", 0.3474, 0.2305, 0.6412], ["Ti", 0.2103, 0.1662, 0.4039], ["O", 0.8221, 0.818, 0.7035], ["O", 0.7183, 0.2505, 0.0068], ["Sm", 0.6072, 0.0369, 0.7588], ["O", 0.1136, 0.8981, 0.75], ["O", 0.9945, 0.8153, 0.512], ["O", 0.0179, 0.7529, 0.2749], ["Sm", 0.117, 0.8255, 0.9482], ["Sm", 0.2944, 0.7789, 0.7053], ["Sm", 0.006, 0.7406, 0.6861], ["O", 0.4833, 0.1056, 0.9277], ["Sm", 0.995, 0.5474, 0.9282], ["O", 0.931, 0.5192, 0.0996], ["O", 0.4255, 0.0484, 0.693], ["Sm", 0.2424, 0.4244, 0.3594], ["O", 0.7737, 0.6288, 0.5407], ["O", 0.7891, 0.2793, 0.2437], ["O", 0.1511, 0.8987, 0.1218], ["O", 0.9574, 0.7263, 0.876], ["O", 0.7378, 0.0011, 0.2214], ["Sm", 0.3919, 0.6901, 0.3962], ["Sm", 0.9316, 0.6412, 0.4057], ["Sm", 0.3753, 0.2379, 0.0819], ["N", 0.5283, 0.3492, 0.5228], ["N", 0.1554, 0.6407, 0.0013], ["O", 0.2128, 0.1566, 0.7535], ["O", 0.1114, 0.4338, 0.8203], ["O", 0.3475, 0.5468, 0.2512], ["Sm", 0.3229, 0.0367, 0.8596], ["Sm", 0.8303, 0.4833, 0.6512], ["Sm", 0.8818, 0.146, 0.9581], ["Ti", 0.4918, 0.5346, 0.1696], ["O", 0.6188, 0.8383, 0.8399], ["O", 0.0798, 0.509, 0.3102], ["O", 0.8149, 0.5245, 0.3048], ["O", 0.4391, 0.592, 0.0282], ["N", 0.574, 0.6398, 0.2442], ["O", 0.1436, 0.0712, 0.4992], ["O", 0.8819, 0.057, 0.5381], ["O", 0.5619, 0.4076, 0.2644], ["O", 0.3196, 0.8342, 0.5267], ["Sm", 0.1158, 0.8964, 0.3843], ["Sm", 0.1325, 0.2666, 0.9055], ["Sm", 0.6577, 0.5109, 0.413], ["Sm", 0.483, 0.7577, 0.9393], ["O", 0.1765, 0.6457, 0.7368], ["O", 0.1004, 0.2418, 0.3162], ["O", 0.2383, 0.0424, 0.2945], ["O", 0.4662, 0.8742, 0.3363], ["N", 0.4456, 0.6736, 0.7618], ["O", 0.7547, 0.7713, 0.0796], ["Sm", 0.4479, 0.9658, 0.5088], ["Sm", 0.8053, 0.8883, 0.5267], ["O", 0.5378, 0.637, 0.5105], ["Sm", 0.0446, 0.0619, 0.6657], ["Ti", 0.6625, 0.3104, 0.1507], ["Sm", 0.6706, 0.3879, 0.8705], ["Sm", 0.6205, 0.0506, 0.0553], ["O", 0.2181, 0.3071, 0.5145], ["O", 0.3339, 0.4093, 0.728], ["O", 0.9412, 0.9588, 0.0115], ["O", 0.9808, 0.1744, 0.8074]]}, "run_times": ["r²SCAN and HSE06 on the channel's crystal in our DFT code (8 atoms): 8 s on 16 vCPUs (Intel Xeon).", "melt, quench and vibrations of the glass with PET-MAD, 6 runs (99 atoms): 1,243 to 2,421 s each on 4 vCPUs (AMD EPYC, Intel Xeon).", "r²SCAN relaxation of the glass in our DFT code, 6 runs (99 atoms): 247 to 1,039 s each on 16 vCPUs (AMD EPYC, Intel Xeon).", "levels of the glass in our DFT code, once with HSE06 and twice with dielectric-dependent PBE0, 6 runs (99 atoms): 395 to 1,073 s each on 16 vCPUs (Intel Xeon).", "melt and quench of the insulator on the channel with PET-MAD, 10 runs (271 atoms): 730 to 1,606 s each on 16 vCPUs (AMD EPYC, Intel Xeon).", "r²SCAN relaxation of the stack in our DFT code, 10 runs (367 atoms): 254 to 468 s each on 16 vCPUs (AMD EPYC, Intel Xeon)."]}